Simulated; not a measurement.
{"material": "amorphous La₂Si₂O₇ on InP", "family": "amorphous insulators on silicon, germanium and other cubic channels", "design": {"channel": "InP", "host": "La", "guest": "Si", "share": 0.5, "nitrogen": 0}, "what": "one periodic stack of amorphous La₂Si₂O₇ and InP(001), with two interfaces", "formula": "In48La26O103P40Si26", "method": "A stack is periodic, with two abrupt interfaces on InP(001), and has no native oxide, interlayer, hydrogen or fixed charge. Both of the channel's faces end in In. The insulator has just enough extra anions to take the electrons of the faces' cut bonds. The insulator was melted and quenched between the faces by the learned potential PET-MAD, with every mass set to 25 u, under restraints that keep the channel whole, its back bonds free of anions, the anions apart and the film unpolarised. Then r²SCAN relaxed it for up to about eight steps at one k-point, with the channel's inner planes held, and lined up the two sides by the potentials at their atoms. The insulator's edges are medians over 6 cells of the glass alone, which PET-MAD quenched and r²SCAN relaxed. They are from PBE0 with 1/ε∞ of exact exchange, in one snapshot of PET-MAD's zero-point and 300 K vibrations. The channel's edges are HSE06's at r²SCAN's lattice, with the valence edge raised as spin–orbit coupling raises r²SCAN's. The code is our DFT code, but for the channel's lattice and spin–orbit shift and the glass's ε∞, which are VASP's.", "check_against_measurements": {"summary": "This method failed its check, against internal photoemission from one group on 12 channels and photoemission from seven groups on silicon. Between channels, a change in the insulator's conduction edge over the channel's valence edge was 0.68 eV off (root mean square), where 0.5 was allowed and predicting no change gives 0.70. A change of insulator was 0.69 eV off for electrons, against 0.64, and 0.87 for holes, against 0.92. Without silica, both were about twice as far off as predicting no change. Against internal photoemission, the conduction edges of insulators other than silica lay 0.5 eV too low on silicon, on average, and 0.5 eV too high on germanium. Barriers for holes were 0.7 eV too high on average, and Al₂O₃'s and HfO₂'s on silicon 0.9 to 2.3 eV too high. Nine of the alloy channels weren't compared, SiGe among them. The channel's gap, which the barrier for electrons subtracts, is unchecked, as are the density, the permittivity and the bonds.", "properties": {}}, "caveats": ["The potential feels no long-range field, and it sets where the ions near the interface end up, and so the interface's dipole. Melting eight pairs again in r²SCAN moved their mean barriers by up to 0.7 eV, and the standard errors leave that out.", "A stack has a gap if r²SCAN gives it over 0.3 eV at its one k-point. The others are averaged in, and the mean is unsound if they are the majority.", "By our own rule, a cell is partly crystallised if its cations' strongest Bragg peak is over half a perfect crystal's. Glassy ones have 0.15 to 0.4 of it, and some lie between.", "The hybrid's gaps of these glasses can miss those of real films by about 2 eV either way. Silica's is 9.9 eV against a measured 8.9 (Afanas'ev and Stesmans, 2000)."], "this_stack": {"electron_barrier_ev": 3.194, "hole_barrier_ev": 2.226, "r2scan_gap_at_one_k_point_ev": 1.663}, "mean_of_all_stacks": {"electron_barrier_ev": 3.296, "hole_barrier_ev": 2.125, "percent_with_a_gap": 100.0}, "partly_crystallised": false, "strongest_bragg_peak_of_the_cations": 0.164, "mean_atom_of_the_channel_faces": {"bonds_to_insulator_anions": 2.25, "bonds_to_insulator_cations": 0.062, "bonds_along_the_face": 0.0, "share_with_under_four_bonds": 0.0}, "largest_force_left_ev_angstrom": 0.217, "quench_ps": 14.1, "structure_from_learned_potential": {"lattice_angstrom": [[11.81, 0.0, 0.0], [0.0, 11.81, 0.0], [0.0, 0.0, 33.162]], "sites_fractional": [["In", 0.9931, 0.999, 0.4425], ["In", 0.2636, 0.2705, 0.4462], ["In", 0.003, 0.4927, 0.4336], ["In", 0.2882, 0.7729, 0.4483], ["In", 0.497, 0.9936, 0.449], ["In", 0.7701, 0.3147, 0.4531], ["In", 0.4925, 0.4799, 0.4503], ["In", 0.7548, 0.7495, 0.4358], ["P", 0.1347, 0.3678, 0.3974], ["P", 0.381, 0.1253, 0.403], ["P", 0.1393, 0.8797, 0.405], ["P", 0.3844, 0.623, 0.404], ["P", 0.6288, 0.3834, 0.4005], ["P", 0.8689, 0.145, 0.4074], ["P", 0.6257, 0.883, 0.4], ["P", 0.8778, 0.6251, 0.3935], ["In", 0.9972, 0.2464, 0.3559], ["In", 0.2564, 0.0053, 0.3569], ["In", 0.0091, 0.7579, 0.3562], ["In", 0.2577, 0.506, 0.3559], ["In", 0.5038, 0.2501, 0.3574], ["In", 0.7546, 0.009, 0.3573], ["In", 0.5024, 0.7506, 0.3565], ["In", 0.7482, 0.5004, 0.3534], ["P", 0.125, 0.125, 0.3116], ["P", 0.375, 0.375, 0.3116], ["P", 0.125, 0.625, 0.3116], ["P", 0.375, 0.875, 0.3116], ["P", 0.625, 0.125, 0.3116], ["P", 0.875, 0.375, 0.3116], ["P", 0.625, 0.625, 0.3116], ["P", 0.875, 0.875, 0.3116], ["In", 0.0, 0.0, 0.2671], ["In", 0.25, 0.25, 0.2671], ["In", 0.0, 0.5, 0.2671], ["In", 0.25, 0.75, 0.2671], ["In", 0.5, 0.0, 0.2671], ["In", 0.75, 0.25, 0.2671], ["In", 0.5, 0.5, 0.2671], ["In", 0.75, 0.75, 0.2671], ["P", 0.125, 0.375, 0.2226], ["P", 0.375, 0.125, 0.2226], ["P", 0.125, 0.875, 0.2226], ["P", 0.375, 0.625, 0.2226], ["P", 0.625, 0.375, 0.2226], ["P", 0.875, 0.125, 0.2226], ["P", 0.625, 0.875, 0.2226], ["P", 0.875, 0.625, 0.2226], ["In", 0.0, 0.25, 0.1781], ["In", 0.25, 0.0, 0.1781], ["In", 0.0, 0.75, 0.1781], ["In", 0.25, 0.5, 0.1781], ["In", 0.5, 0.25, 0.1781], ["In", 0.75, 0.0, 0.1781], ["In", 0.5, 0.75, 0.1781], ["In", 0.75, 0.5, 0.1781], ["P", 0.125, 0.125, 0.1335], ["P", 0.375, 0.375, 0.1335], ["P", 0.125, 0.625, 0.1335], ["P", 0.375, 0.875, 0.1335], ["P", 0.625, 0.125, 0.1335], ["P", 0.875, 0.375, 0.1335], ["P", 0.625, 0.625, 0.1335], ["P", 0.875, 0.875, 0.1335], ["In", 0.0027, 0.9978, 0.0902], ["In", 0.2518, 0.2461, 0.0905], ["In", 0.0048, 0.4942, 0.0893], ["In", 0.2499, 0.7508, 0.0894], ["In", 0.503, 0.9941, 0.086], ["In", 0.7554, 0.2426, 0.0915], ["In", 0.4978, 0.5057, 0.0908], ["In", 0.7457, 0.7473, 0.0855], ["P", 0.1232, 0.3614, 0.0456], ["P", 0.3702, 0.1238, 0.0427], ["P", 0.1285, 0.878, 0.0442], ["P", 0.3756, 0.6282, 0.0436], ["P", 0.6265, 0.3731, 0.0522], ["P", 0.8734, 0.116, 0.0468], ["P", 0.6139, 0.8631, 0.0365], ["P", 0.8752, 0.608, 0.0421], ["In", 0.9834, 0.2459, 0.9993], ["In", 0.235, 0.014, 0.9956], ["In", 0.9996, 0.7503, 0.0059], ["In", 0.2766, 0.4685, 0.0088], ["In", 0.5006, 0.2586, 0.0081], ["In", 0.7707, 0.9743, 0.0009], ["In", 0.4476, 0.7655, 0.9885], ["In", 0.7541, 0.4657, 0.002], ["O", 0.7678, 0.4188, 0.6268], ["O", 0.1969, 0.392, 0.636], ["O", 0.1012, 0.4379, 0.8872], ["O", 0.548, 0.8746, 0.9122], ["O", 0.6786, 0.0517, 0.6609], ["O", 0.5796, 0.9184, 0.5661], ["Si", 0.131, 0.442, 0.6756], ["O", 0.4314, 0.847, 0.4746], ["O", 0.9288, 0.0235, 0.5028], ["O", 0.5771, 0.4351, 0.7461], ["O", 0.2641, 0.165, 0.636], ["O", 0.3121, 0.1591, 0.7196], ["O", 0.7762, 0.3831, 0.7221], ["O", 0.5665, 0.3586, 0.5698], ["O", 0.3609, 0.7038, 0.935], ["O", 0.261, 0.9649, 0.7513], ["O", 0.0546, 0.682, 0.8181], ["La", 0.1316, 0.5771, 0.7631], ["O", 0.316, 0.3376, 0.5668], ["Si", 0.8153, 0.0434, 0.6673], ["O", 0.0978, 0.6157, 0.5453], ["O", 0.4728, 0.1571, 0.6075], ["O", 0.9237, 0.8132, 0.5371], ["Si", 0.9816, 0.1894, 0.7914], ["O", 0.6891, 0.701, 0.9115], ["O", 0.7323, 0.8747, 0.8658], ["Si", 0.6805, 0.725, 0.7177], ["O", 0.0396, 0.2785, 0.8222], ["O", 0.8592, 0.8358, 0.9786], ["O", 0.931, 0.2625, 0.7542], ["Si", 0.6266, 0.4244, 0.5323], ["La", 0.2129, 0.7662, 0.6829], ["La", 0.9096, 0.3859, 0.8724], ["La", 0.3923, 0.3503, 0.6321], ["O", 0.3206, 0.6829, 0.7432], ["O", 0.8128, 0.6987, 0.7284], ["O", 0.1729, 0.5665, 0.6898], ["O", 0.9998, 0.4368, 0.6616], ["O", 0.238, 0.0772, 0.8187], ["Si", 0.835, 0.4308, 0.5849], ["La", 0.4937, 0.3955, 0.9173], ["Si", 0.7343, 0.2223, 0.9471], ["O", 0.4627, 0.5265, 0.8059], ["O", 0.267, 0.7132, 0.608], ["La", 0.8565, 0.0634, 0.8798], ["O", 0.7942, 0.6874, 0.8275], ["O", 0.0726, 0.7412, 0.7306], ["O", 0.5599, 0.7345, 0.8461], ["O", 0.6441, 0.4948, 0.8759], ["O", 0.4056, 0.3415, 0.47], ["O", 0.4132, 0.3897, 0.9791], ["O", 0.0514, 0.7869, 0.636], ["O", 0.4144, 0.5458, 0.6318], ["O", 0.3783, 0.4027, 0.7024], ["O", 0.8366, 0.0445, 0.7157], ["La", 0.853, 0.5415, 0.677], ["Si", 0.6428, 0.3372, 0.7205], ["O", 0.0424, 0.1513, 0.8934], ["O", 0.6525, 0.6355, 0.6818], ["La", 0.6756, 0.2333, 0.6191], ["O", 0.56, 0.0627, 0.5034], ["O", 0.0443, 0.9836, 0.6026], ["O", 0.6519, 0.3238, 0.4996], ["O", 0.0745, 0.1062, 0.9756], ["Si", 0.3807, 0.0695, 0.825], ["O", 0.59, 0.6963, 0.7549], ["O", 0.8739, 0.9209, 0.653], ["O", 0.7173, 0.1013, 0.5621], ["Si", 0.3514, 0.0874, 0.6105], ["La", 0.6628, 0.5546, 0.8049], ["O", 0.2086, 0.0166, 0.9285], ["Si", 0.3948, 0.676, 0.6191], ["O", 0.1875, 0.4961, 0.9562], ["O", 0.2254, 0.291, 0.9272], ["O", 0.3643, 0.962, 0.6281], ["O", 0.3107, 0.0838, 0.5626], ["O", 0.0738, 0.964, 0.6838], ["O", 0.9819, 0.9618, 0.9207], ["O", 0.1845, 0.455, 0.5003], ["O", 0.7312, 0.9223, 0.5119], ["Si", 0.3695, 0.0459, 0.7362], ["O", 0.4652, 0.9771, 0.7136], ["Si", 0.201, 0.0929, 0.5314], ["La", 0.4188, 0.7542, 0.7951], ["La", 0.4411, 0.2347, 0.5298], ["O", 0.2873, 0.6333, 0.8325], ["O", 0.4024, 0.1767, 0.853], ["La", 0.3514, 0.8911, 0.9062], ["O", 0.7813, 0.8922, 0.7865], ["O", 0.5496, 0.5227, 0.5097], ["O", 0.7438, 0.4815, 0.5493], ["La", 0.9298, 0.8596, 0.7341], ["Si", 0.1667, 0.0109, 0.784], ["O", 0.0641, 0.6241, 0.4689], ["O", 0.5973, 0.3261, 0.6748], ["O", 0.1585, 0.9663, 0.5228], ["Si", 0.8667, 0.8993, 0.5055], ["O", 0.8842, 0.4333, 0.4739], ["Si", 0.6204, 0.7962, 0.8835], ["O", 0.8458, 0.5496, 0.9093], ["O", 0.8906, 0.1125, 0.8142], ["O", 0.6176, 0.2197, 0.7442], ["O", 0.4326, 0.0904, 0.7791], ["Si", 0.1311, 0.3877, 0.9334], ["O", 0.6528, 0.5099, 0.9524], ["O", 0.7193, 0.6911, 0.4926], ["Si", 0.6458, 0.0077, 0.5377], ["O", 0.9265, 0.5302, 0.5832], ["O", 0.2682, 0.4184, 0.8032], ["Si", 0.1615, 0.5891, 0.5026], ["La", 0.2117, 0.2679, 0.8595], ["La", 0.8932, 0.6132, 0.5199], ["O", 0.1475, 0.3507, 0.7127], ["O", 0.8853, 0.8558, 0.4586], ["Si", 0.0775, 0.0601, 0.9284], ["La", 0.2021, 0.6309, 0.9031], ["La", 0.1334, 0.8082, 0.5669], ["O", 0.8033, 0.3011, 0.9797], ["O", 0.1081, 0.1839, 0.5484], ["La", 0.1303, 0.1776, 0.6847], ["O", 0.3512, 0.4555, 0.8747], ["O", 0.4182, 0.7441, 0.6628], ["La", 0.6554, 0.0246, 0.7433], ["La", 0.9066, 0.766, 0.9164], ["O", 0.263, 0.1542, 0.4928], ["O", 0.6657, 0.8555, 0.7041], ["O", 0.0575, 0.7037, 0.9487], ["O", 0.8845, 0.3093, 0.5708], ["O", 0.9515, 0.4925, 0.7447], ["Si", 0.0121, 0.9163, 0.643], ["O", 0.0078, 0.3498, 0.9492], ["O", 0.9351, 0.8549, 0.845], ["La", 0.5474, 0.7459, 0.5239], ["O", 0.0985, 0.9006, 0.7981], ["O", 0.8201, 0.409, 0.8035], ["O", 0.265, 0.6811, 0.5004], ["La", 0.5419, 0.8953, 0.64], ["O", 0.4915, 0.7218, 0.5887], ["La", 0.4008, 0.3183, 0.7574], ["Si", 0.8054, 0.8205, 0.8264], ["La", 0.4634, 0.5768, 0.7037], ["O", 0.7795, 0.251, 0.9012], ["Si", 0.0678, 0.8075, 0.8341], ["Si", 0.3448, 0.5084, 0.8294], ["Si", 0.7097, 0.5629, 0.9114], ["La", 0.9294, 0.118, 0.5685], ["O", 0.5976, 0.2456, 0.9523], ["O", 0.7633, 0.0869, 0.9508], ["O", 0.1511, 0.8176, 0.872], ["O", 0.3718, 0.9171, 0.9754], ["O", 0.0774, 0.1046, 0.7668], ["O", 0.4063, 0.9405, 0.8362], ["La", 0.1346, 0.389, 0.5673], ["O", 0.8703, 0.1435, 0.6405], ["Si", 0.8745, 0.3883, 0.7589]]}, "structure_after_r2scan": {"lattice_angstrom": [[11.81, 0.0, 0.0], [0.0, 11.81, 0.0], [0.0, 0.0, 33.162]], "sites_fractional": [["In", 0.0119, 0.9965, 0.4543], ["In", 0.2416, 0.3206, 0.4568], ["In", 0.9832, 0.4949, 0.4305], ["In", 0.2826, 0.7723, 0.4467], ["In", 0.4871, 0.9959, 0.4458], ["In", 0.7666, 0.3042, 0.4534], ["In", 0.5026, 0.477, 0.4516], ["In", 0.7566, 0.7537, 0.4348], ["P", 0.1271, 0.3748, 0.397], ["P", 0.3672, 0.136, 0.4057], ["P", 0.1357, 0.8808, 0.4042], ["P", 0.3861, 0.6199, 0.4057], ["P", 0.6282, 0.3766, 0.4002], ["P", 0.8795, 0.1373, 0.4118], ["P", 0.6227, 0.8846, 0.3997], ["P", 0.8703, 0.6303, 0.3899], ["In", 0.995, 0.2422, 0.3573], ["In", 0.2584, 0.0081, 0.358], ["In", 0.0114, 0.7604, 0.3559], ["In", 0.2578, 0.5066, 0.3565], ["In", 0.4973, 0.2437, 0.3584], ["In", 0.7582, 0.0108, 0.3592], ["In", 0.5009, 0.7495, 0.357], ["In", 0.7434, 0.4959, 0.3531], ["P", 0.125, 0.125, 0.3116], ["P", 0.375, 0.375, 0.3116], ["P", 0.125, 0.625, 0.3116], ["P", 0.375, 0.875, 0.3116], ["P", 0.625, 0.125, 0.3116], ["P", 0.875, 0.375, 0.3116], ["P", 0.625, 0.625, 0.3116], ["P", 0.875, 0.875, 0.3116], ["In", 0.0, 0.0, 0.2671], ["In", 0.25, 0.25, 0.2671], ["In", 0.0, 0.5, 0.2671], ["In", 0.25, 0.75, 0.2671], ["In", 0.5, 0.0, 0.2671], ["In", 0.75, 0.25, 0.2671], ["In", 0.5, 0.5, 0.2671], ["In", 0.75, 0.75, 0.2671], ["P", 0.125, 0.375, 0.2226], ["P", 0.375, 0.125, 0.2226], ["P", 0.125, 0.875, 0.2226], ["P", 0.375, 0.625, 0.2226], ["P", 0.625, 0.375, 0.2226], ["P", 0.875, 0.125, 0.2226], ["P", 0.625, 0.875, 0.2226], ["P", 0.875, 0.625, 0.2226], ["In", 0.0, 0.25, 0.1781], ["In", 0.25, 0.0, 0.1781], ["In", 0.0, 0.75, 0.1781], ["In", 0.25, 0.5, 0.1781], ["In", 0.5, 0.25, 0.1781], ["In", 0.75, 0.0, 0.1781], ["In", 0.5, 0.75, 0.1781], ["In", 0.75, 0.5, 0.1781], ["P", 0.125, 0.125, 0.1335], ["P", 0.375, 0.375, 0.1335], ["P", 0.125, 0.625, 0.1335], ["P", 0.375, 0.875, 0.1335], ["P", 0.625, 0.125, 0.1335], ["P", 0.875, 0.375, 0.1335], ["P", 0.625, 0.625, 0.1335], ["P", 0.875, 0.875, 0.1335], ["In", 0.002, 0.9982, 0.0901], ["In", 0.2497, 0.2493, 0.0906], ["In", 0.004, 0.4947, 0.0886], ["In", 0.2538, 0.7479, 0.0879], ["In", 0.5016, 0.9961, 0.0864], ["In", 0.7547, 0.2442, 0.0905], ["In", 0.4948, 0.5103, 0.089], ["In", 0.7434, 0.7478, 0.0849], ["P", 0.1245, 0.3631, 0.0444], ["P", 0.3688, 0.1267, 0.0436], ["P", 0.127, 0.8772, 0.0445], ["P", 0.3836, 0.6391, 0.039], ["P", 0.6254, 0.3754, 0.0514], ["P", 0.8758, 0.1174, 0.0454], ["P", 0.6114, 0.8682, 0.036], ["P", 0.8701, 0.6065, 0.0416], ["In", 0.9875, 0.2418, 0.997], ["In", 0.2283, 0.0202, 0.9977], ["In", 0.9945, 0.7502, 0.0062], ["In", 0.2796, 0.4747, 0.0081], ["In", 0.497, 0.2625, 0.0072], ["In", 0.7694, 0.9767, 0.9998], ["In", 0.4546, 0.7935, 0.9803], ["In", 0.7529, 0.4624, 0.9993], ["O", 0.7642, 0.3946, 0.6287], ["O", 0.1944, 0.4272, 0.6318], ["O", 0.0977, 0.4408, 0.8873], ["O", 0.5469, 0.8645, 0.9258], ["O", 0.6635, 0.0479, 0.6566], ["O", 0.5559, 0.9375, 0.5648], ["Si", 0.1201, 0.4427, 0.6729], ["O", 0.4232, 0.8489, 0.4737], ["O", 0.9046, 0.0235, 0.5085], ["O", 0.5477, 0.4144, 0.7488], ["O", 0.2061, 0.1739, 0.6285], ["O", 0.2799, 0.1568, 0.7109], ["O", 0.7563, 0.3951, 0.7244], ["O", 0.5529, 0.3507, 0.5693], ["O", 0.3455, 0.7284, 0.9333], ["O", 0.2457, 0.9676, 0.7495], ["O", 0.0196, 0.7007, 0.8039], ["La", 0.1241, 0.5938, 0.7581], ["O", 0.3018, 0.3308, 0.563], ["Si", 0.8009, 0.0345, 0.6624], ["O", 0.0817, 0.5983, 0.5452], ["O", 0.4282, 0.1466, 0.6091], ["O", 0.917, 0.805, 0.5362], ["Si", 0.9765, 0.1973, 0.7888], ["O", 0.6853, 0.6964, 0.9099], ["O", 0.7087, 0.8783, 0.8676], ["Si", 0.6805, 0.7254, 0.7123], ["O", 0.0471, 0.2843, 0.8165], ["O", 0.8599, 0.8406, 0.9779], ["O", 0.9261, 0.2662, 0.7499], ["Si", 0.6186, 0.4192, 0.5332], ["La", 0.2054, 0.7832, 0.6762], ["La", 0.9115, 0.3723, 0.8709], ["La", 0.3788, 0.3567, 0.6272], ["O", 0.3181, 0.6798, 0.7382], ["O", 0.8163, 0.7231, 0.7214], ["O", 0.1097, 0.575, 0.6851], ["O", 0.9978, 0.3842, 0.6612], ["O", 0.2308, 0.0934, 0.8138], ["Si", 0.8298, 0.4323, 0.5887], ["La", 0.491, 0.3945, 0.9143], ["Si", 0.7285, 0.2213, 0.9463], ["O", 0.4554, 0.5545, 0.8063], ["O", 0.2568, 0.7081, 0.6019], ["La", 0.8402, 0.0645, 0.8771], ["O", 0.7561, 0.6936, 0.8242], ["O", 0.0835, 0.7682, 0.7275], ["O", 0.518, 0.7586, 0.8553], ["O", 0.6323, 0.4956, 0.8726], ["O", 0.4053, 0.3467, 0.4718], ["O", 0.4135, 0.3941, 0.9777], ["O", 0.0462, 0.7945, 0.6294], ["O", 0.4201, 0.5495, 0.6244], ["O", 0.3662, 0.4258, 0.6936], ["O", 0.8227, 0.0256, 0.7105], ["La", 0.8623, 0.5402, 0.674], ["Si", 0.6282, 0.3305, 0.7222], ["O", 0.0203, 0.1729, 0.8927], ["O", 0.6666, 0.6193, 0.6808], ["La", 0.6541, 0.2304, 0.6221], ["O", 0.5591, 0.0663, 0.4991], ["O", 0.0312, 0.9854, 0.5941], ["O", 0.644, 0.3233, 0.499], ["O", 0.0861, 0.1041, 0.9699], ["Si", 0.3745, 0.0861, 0.8177], ["O", 0.5948, 0.6905, 0.7511], ["O", 0.8566, 0.9215, 0.6409], ["O", 0.7044, 0.1107, 0.5603], ["Si", 0.2992, 0.0882, 0.6089], ["La", 0.6545, 0.5398, 0.8001], ["O", 0.2001, 0.033, 0.9084], ["Si", 0.3866, 0.6775, 0.6133], ["O", 0.1878, 0.4993, 0.9561], ["O", 0.2233, 0.2947, 0.9263], ["O", 0.307, 0.9627, 0.6286], ["O", 0.2728, 0.072, 0.5592], ["O", 0.0494, 0.9743, 0.677], ["O", 0.9759, 0.9727, 0.9156], ["O", 0.1811, 0.4582, 0.4958], ["O", 0.7167, 0.9119, 0.5164], ["Si", 0.3461, 0.0521, 0.7299], ["O", 0.4408, 0.9816, 0.7072], ["Si", 0.1798, 0.1036, 0.5237], ["La", 0.4159, 0.7543, 0.7915], ["La", 0.4306, 0.2241, 0.5283], ["O", 0.2691, 0.6441, 0.8299], ["O", 0.4, 0.1911, 0.8465], ["La", 0.3504, 0.9086, 0.9002], ["O", 0.7471, 0.903, 0.7867], ["O", 0.5499, 0.5245, 0.5116], ["O", 0.7365, 0.47, 0.5525], ["La", 0.932, 0.8706, 0.7383], ["Si", 0.1564, 0.0175, 0.7828], ["O", 0.0397, 0.6198, 0.4699], ["O", 0.5782, 0.3228, 0.6765], ["O", 0.1327, 0.9849, 0.5045], ["Si", 0.8533, 0.8959, 0.5076], ["O", 0.8736, 0.4312, 0.4731], ["Si", 0.6063, 0.7964, 0.889], ["O", 0.8432, 0.545, 0.902], ["O", 0.8843, 0.1317, 0.8151], ["O", 0.6376, 0.206, 0.7411], ["O", 0.4142, 0.1078, 0.7704], ["Si", 0.1298, 0.392, 0.9332], ["O", 0.6572, 0.5025, 0.9485], ["O", 0.7187, 0.6897, 0.4909], ["Si", 0.6352, 0.014, 0.5363], ["O", 0.8939, 0.5508, 0.5958], ["O", 0.2631, 0.4311, 0.8016], ["Si", 0.1427, 0.5894, 0.5009], ["La", 0.2115, 0.2756, 0.858], ["La", 0.8772, 0.6061, 0.5218], ["O", 0.1597, 0.362, 0.7113], ["O", 0.8792, 0.8626, 0.4603], ["Si", 0.0735, 0.071, 0.9207], ["La", 0.1994, 0.6363, 0.9039], ["La", 0.1236, 0.8059, 0.5629], ["O", 0.8008, 0.2963, 0.9791], ["O", 0.085, 0.1919, 0.5396], ["La", 0.0786, 0.1882, 0.6825], ["O", 0.3477, 0.4687, 0.8732], ["O", 0.4054, 0.7453, 0.6572], ["La", 0.6357, 0.0167, 0.7377], ["La", 0.9085, 0.7711, 0.915], ["O", 0.2549, 0.1719, 0.4903], ["O", 0.6342, 0.8451, 0.6954], ["O", 0.0503, 0.7018, 0.9498], ["O", 0.9103, 0.3355, 0.5694], ["O", 0.9419, 0.4942, 0.7415], ["Si", 0.9965, 0.9214, 0.6355], ["O", 0.0079, 0.356, 0.9509], ["O", 0.9058, 0.8592, 0.8409], ["La", 0.547, 0.7564, 0.5215], ["O", 0.0904, 0.9142, 0.8033], ["O", 0.8206, 0.406, 0.8028], ["O", 0.2336, 0.6935, 0.5001], ["La", 0.5057, 0.9144, 0.636], ["O", 0.4783, 0.7352, 0.5837], ["La", 0.3446, 0.3272, 0.7461], ["Si", 0.7722, 0.8259, 0.8253], ["La", 0.469, 0.5822, 0.6979], ["O", 0.7675, 0.2515, 0.9001], ["Si", 0.0376, 0.8094, 0.8308], ["Si", 0.3367, 0.523, 0.8278], ["Si", 0.7081, 0.5588, 0.9067], ["La", 0.9141, 0.1317, 0.568], ["O", 0.5921, 0.2439, 0.9521], ["O", 0.7573, 0.0861, 0.9496], ["O", 0.1001, 0.7943, 0.8731], ["O", 0.3594, 0.9409, 0.9697], ["O", 0.0606, 0.1024, 0.7638], ["O", 0.4048, 0.9586, 0.8298], ["La", 0.1221, 0.3887, 0.5677], ["O", 0.8572, 0.1446, 0.6405], ["Si", 0.8652, 0.3908, 0.7567]]}, "definitions": "The barrier for holes is the channel's valence edge less the insulator's, and that for electrons is the insulator's conduction edge less the channel's. By our own rule, the glass's valence edge passes over one filled level for every 20 anions, which in oxides usually puts it 0.2 to 0.7 eV under the highest, and with nitrogen can put it further. Its conduction edge passes over up to as many empty levels that are spread over fewer than ten atoms.", "run_times": ["r²SCAN and HSE06 on the channel's crystal in our DFT code (8 atoms): 28 s on 16 vCPUs (AMD EPYC).", "melt, quench and vibrations of the glass with PET-MAD, 6 runs (99 atoms): 2,179 to 2,580 s each on 4 vCPUs (AMD EPYC).", "r²SCAN relaxation of the glass in our DFT code, 6 runs (99 atoms): 121 to 336 s each on 16 vCPUs (AMD EPYC, Intel Xeon).", "levels of the glass in our DFT code, once with HSE06 and twice with dielectric-dependent PBE0, 6 runs (99 atoms): 197 to 767 s each on 16 vCPUs (AMD EPYC, Intel Xeon).", "melt and quench of the insulator on the channel with PET-MAD, 10 runs (243 atoms): 645 to 1,238 s each on 16 vCPUs (AMD EPYC, Intel Xeon).", "r²SCAN relaxation of the stack in our DFT code, 10 runs (243 atoms): 267 to 390 s each on 16 vCPUs (AMD EPYC, Intel Xeon)."]}